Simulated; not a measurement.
{"formula": "Cu3CrSe4", "space_group": "P-43m", "property": "magnetic moments under pressure", "method": {"name": "r²SCAN, from cells of slightly less and more volume with the shape and atoms relaxed, at 0 K", "program": "dft", "known_error": "In our tests of r²SCAN on three strongly magnetic metals, the net moment's fall with pressure was within 12% of the measured one in two of them, but three times too small in YFe₂, and in 29 crystals whose d ln m/d ln V was 1 or more, another meta-GGA found no magnetic order in half, and typically differed by a factor of two in the rest."}, "notes": ["The remaining notes are on the crystal's structure and ground state.", "Without a U, r²SCAN can turn an insulating sulfide or selenide with moments into a metal, as r²SCAN did GaV₄S₈ in our tests, though most such metals had no gap in HSE06 either.", "r²SCAN can give a metal moments that are too large, or that the real one lacks, and can choose the wrong order."], "structure": {"cell": {"a": 5.595}, "sites": [["Cu", "3c", 0, 0.5, 0.5], ["Cr", "1b", 0.5, 0.5, 0.5], ["Se", "4e", 0.2587, 0.2587, 0.2587]], "relaxed_in": "r²SCAN", "starting_structure": "a calculated one, made by putting other elements into a structure from the Materials Project or the Crystallography Open Database and relaxing it with the learned potential PET-OMat"}, "values": {"log_moment_slope_with_log_volume": 0.39, "hydrostatic_bulk_modulus_GPa": 37.1}, "ground_state": {"method": "r²SCAN", "program": "dft", "energy_above_hull_meV_per_atom": 45, "magnetic_order": "ferromagnetic"}, "notes_on_the_results": {"notes": ["With 2% less and more volume (steps of 0.02 in ln V), and the shape and atoms relaxed, in the same magnetic order, the pressure changes by +0.78 and −0.71 GPa, which is a bulk modulus of 37.1 GPa.", "The integral of the spin density's size, which is 0.37 μB per atom, changes by −0.72% when squeezed and by +0.84% when stretched, so d ln m/d ln V is 0.39. The net moment doesn't change."]}, "run_times": {"this_property": ["r²SCAN relaxation in a fixed cell, 3 runs (8 atoms, 500 k-points, spin-polarised): from 16 s (1 step) to 23 s (3 steps) on 16 vCPUs (AMD EPYC), summing to 56 s."]}}